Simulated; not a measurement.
{"formula": "KTl2MnBr6", "space_group": "P-1", "property": "relaxed structure and formation energy", "method": {"name": "r²SCAN+U+rVV10 (U = 1.7 eV on Mn)", "program": "our DFT code", "known_error": "On oxides and halides with a U in our tests, it missed measured formation enthalpies by 0.03 eV per atom and volumes by 2% on average. Its competing phases and elements may have used any of our builds. Put on one zero, their energies agreed within 0.13 meV per atom in nine of ten, but about one magnetic run in fifty ended in another state."}, "notes": ["A learned potential took the relaxation's first steps, and DFT finished it. No distortion of lower symmetry was looked for, except any that an order of spins or orbitals brings, so the crystal may be unstable against one.", "The values with spin–orbit coupling rest on a further run, with no atom moved and the spins started along c. All the others leave it out. In our tests on six compounds, our DFT code and VASP differed by 0.01 eV per atom on average in the coupling's effect on the formation energy.", "The hull is built from a list of measured and predicted phases of these elements, in the same method. Most of those were relaxed by a learned potential and then loosely by DFT, which in a few left the potential's cell as it was.", "The energies of the metals with a U, and of O₂, F₂ and Cl₂, each have a shift that is fitted to measured formation enthalpies.", "A label such as Br1 counts that element's sites, in the structure's order.", "The formation energy is relative to bcc K, hcp Tl, Mn's fitted energy and solid Br₂.", "Our list of phases has no other structure of this formula, so none was compared.", "In our tests on five chlorides and bromides, the gap in r²SCAN with a U was up to 1.5 eV too narrow.", "r²SCAN+U+rVV10 can choose the wrong magnetic order, or give one to a crystal that really has none."], "caution": "Some of these results are doubtful; see the notes after them.", "structure": {"cell": {"a": 7.055, "b": 7.165, "c": 8.434, "alpha": 94.23, "beta": 119.22, "gamma": 112.46}, "sites": [["K", "1a", 0, 0, 0], ["Tl", "2i", 0.5044, 0.2803, 0.7483], ["Mn", "1g", 0, 0.5, 0.5], ["Br", "2i", 0.1074, 0.3689, 0.8221], ["Br", "2i", 0.0341, 0.8236, 0.6634], ["Br", "2i", 0.4507, 0.7025, 0.6314]], "relaxed_in": "r²SCAN+U+rVV10 (U = 1.7 eV on Mn)", "before_relaxation": {"source": "a calculated one from the Alexandria database", "space_group": "P-1", "cell": {"a": 7.753, "b": 7.763, "c": 7.813, "alpha": 90.18, "beta": 117.85, "gamma": 116.21}, "sites": [["K", "1a", 0, 0, 0], ["Tl", "2i", 0.4942, 0.2881, 0.7125], ["Mn", "1g", 0, 0.5, 0.5], ["Br", "2i", 0.0311, 0.3893, 0.8037], ["Br", "2i", 0.0408, 0.8098, 0.6409], ["Br", "2i", 0.476, 0.692, 0.682]]}}, "values": {"formation_energy_eV_per_atom": -1.104, "energy_above_hull_meV_per_atom": 94, "band_gap_eV": 0.31, "gap_is_direct": false, "least_direct_gap_eV": 0.38, "density_g_per_cm3": 5.01, "volume_Å3_per_atom": 32.55, "magnetic_order": "ferromagnetic", "kind_of_order_is_decided_in_this_method": false, "net_moment_μB_per_formula_unit": 4.0, "formation_energy_with_spin_orbit_eV_per_atom": -1.068, "band_gap_with_spin_orbit_eV": 0.3, "dimensions_of_bonding": 3, "is_polar": false, "nearest_neighbours_Å": {"Mn–Br": 2.47, "K–Br": 3.16, "Tl–Br": 3.26}, "neighbours": {"K": "6 Br (2 at 3.16, 2 at 3.18 and 2 at 3.19 Å)", "Tl": "7 Br at 3.26 to 3.77 Å [1 more Br at 4.01 Å]", "Mn": "6 Br (2 at 2.47, 2 at 2.50 and 2 at 2.78 Å) [MnBr₆ octahedron, uneven bonds]", "Br1": "1 Mn at 2.78 Å, 1 K at 3.16 Å and 3 Tl (1 at 3.26, 1 at 3.41 and 1 at 3.77 Å)", "Br2": "1 Mn at 2.47 Å, 1 K at 3.18 Å and 2 Tl at 3.36 and 3.41 Å", "Br3": "1 Mn at 2.50 Å, 1 K at 3.19 Å and 2 Tl at 3.35 and 3.37 Å"}, "lowest_mixture_of_other_formulas": [{"formula": "Tl2Br3", "space_group": "C2/c", "share_of_atoms": 0.5, "formation_energy_eV_per_atom": -0.826, "structure_is_from": "the Materials Project"}, {"formula": "KMnBr3", "space_group": "Pnma", "share_of_atoms": 0.5, "formation_energy_eV_per_atom": -1.572, "structure_is_from": "the Materials Project"}], "energy_above_that_mixture_meV_per_atom": 94}, "notes_on_the_results": {"notes": ["The crystal's relaxation moved far from the starting structure.", "Through its 7 Br, Tl shares a face with 1 Mn, edges with 4 Tl and 1 Mn, and corners with 2 Tl and 2 Mn. Through its 6 Br, Mn shares faces with 2 Tl, edges with 2 Tl, and corners with 4 Tl. That count leaves out K.", "The magnetic order is undecided, since the lowest states are too close to rank with confidence.", "The gap depends on the order: in r²SCAN+U+rVV10 and on the same k-points, another state, with opposed spins and no net moment, has a gap that is 0.09 eV wider.", "Occupations of the d shells' natural orbitals, out of 1 for each spin, with U = 1.7 eV on Mn: Mn, majority 1.00 × 3, 0.99, 0.72 and minority 0.22, 0.13, 0.06, 0.04 × 2.", "The electrons with a U may settle in several states, and this is the lowest that a search found in this cell.", "The band gap is indirect, from the zone-boundary point k = (0.5, −0.5, 0) to the zone-boundary point k = (−0.5, 0.5, 0.5). Both edges of the gap belong to the majority spin. The least direct gap within one spin lies at the zone-boundary point k = (0.5, −0.5, 0). Here k is in the reciprocal axes of the conventional cell.", "Spin–orbit coupling changes the gap by at most a third, and on average narrows the direct gaps by under a third of the least one, so the bands are taken not to be inverted by it."]}, "run_times": {"relaxation_and_ground_state": ["The learned potential PET-OMat, first guess at the structure, which DFT may not use (10 atoms): 9 s on 4 vCPUs (AMD EPYC).", "Our DFT code, r²SCAN+U+rVV10 single point, 4 runs (10 atoms, 3×3×3 k-mesh, spin-polarised): from 16 s (light settings) to 23 s on 4 vCPUs (Intel Xeon), summing to 76 s.", "Our DFT code, r²SCAN+U+rVV10 single point, 17 runs (spin-polarised): from 4 s (10 atoms, 60 k-points, light settings) to 38 s (40 atoms, 16 k-points, light settings) on 16 vCPUs, summing to 4.8 min.", "Our DFT code, r²SCAN+U+rVV10 search for the lowest filling of the orbitals, 2 runs (10 atoms, 8 k-points, spin-polarised, light settings): 26 to 37 s each on 4 vCPUs (Intel Xeon).", "Our DFT code, r²SCAN+U+rVV10 relaxation, 6 runs (spin-polarised): from 27 s (10 atoms, 144 k-points, 2 steps) to 2.1 min (40 atoms, 45 k-points, 5 steps) on 16 vCPUs (Intel Xeon), summing to 6.3 min.", "Our DFT code, r²SCAN+U+rVV10 single point with band energies, 4 runs (10 atoms, spin-polarised): from 6 s (48 k-points, bands at 19 k-points) to 45 s (180 k-points, bands at 247 k-points) on 16 vCPUs, summing to 99 s.", "Our DFT code, r²SCAN+U+rVV10+SOC single point with band energies, 2 runs (10 atoms, 48 k-points): 29 s (with a search for the band edges over many further k-points) and 38 s (bands at 19 k-points) on 16 vCPUs (Intel Xeon).", "Together these used 3.9 vCPU-hours."]}}